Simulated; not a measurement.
{"series": "recombinative desorption, as the cover of the other sites changes (reaction: Cl* + H* → HCl(g); crystal: Si; face: (001)-2×1; a guest atom: with one P atom just under the site; at neighbouring atoms of two dimers in one row (Si–Cl and Si–H))", "what_changes": "the cover of the other sites", "about": "These values are gathered from the members' own records, and the series may have further members that aren't given here. A pair of members is compared in the methods that have both. The methods disagree on it if two put it in opposite orders, each by more than any stated margin, and it's otherwise too close to tell if one is within that margin. Signs are counted likewise. A percentage is null where the mean size is within the margin. Agreement between methods doesn't show that they're right.", "quantities": [{"quantity": "the largest rise on the whole way from the reactants to the products, any desorption included, in eV", "methods_and_checks": ["Plane-wave PAW DFT on slabs in the DFT code, with no zero-point terms. A learned potential proposed the structures, r²SCAN+rVV10 converged them, and any other method is a single point on those. This sort of step missed our check against measurements. Against 6 measured barriers to the desorption of H₂ from Si, Ge and diamond, and of HCl and HBr from Ge, with zero-point terms added and the lowest of our mechanisms for each, r²SCAN+rVV10 was off by 0.33 eV on average (15% of their mean size), and too high in 4. On the same structures the error was 0.34 eV (15%) in HSE06-D3(BJ), 0.43 eV (19%) in rev-vdW-DF2, 0.49 eV (21%) in RPBE. Of 8 differences over 0.3 eV between those cases, r²SCAN+rVV10 had the right sign in 8, and was off by 0.63 eV (39%) on average. Most of the references rest on desorption peaks with an assumed prefactor, and are uncertain by about 15%. The largest misses, on diamond, are each for one mechanism. RPBE has no dispersion term, so can put a state that dispersion binds, as it does a large adsorbed molecule, far too high. The methods' agreement is therefore also counted without it."], "members": [{"member": "H", "note": "The program warned of one of its states in HSE06-D3(BJ).", "r²SCAN+rVV10": 2.18, "HSE06-D3(BJ)": 2.13, "rev-vdW-DF2": 2.0, "RPBE": 1.75}, {"member": "none", "note": "No saddle was found. The program warned of one of its states in HSE06-D3(BJ).", "r²SCAN+rVV10": 2.93, "HSE06-D3(BJ)": 2.91, "rev-vdW-DF2": 2.63, "RPBE": 2.28}], "agreement": {"margin": 0.03, "all methods but RPBE": {"on_each_member's_sign": {"agree": 2, "disagree": 0}, "on_each_pair's_order": {"agree": 1, "disagree": 0}}, "all methods": {"on_each_member's_sign": {"agree": 2, "disagree": 0}, "on_each_pair's_order": {"agree": 1, "disagree": 0}}, "HSE06-D3(BJ) against r²SCAN+rVV10": {"on_each_member's_sign": {"agree": 2, "disagree": 0}, "on_each_pair's_order": {"agree": 1, "disagree": 0}, "mean_difference": -0.035, "mean_absolute_difference_as_percent_of_the_mean_size": 1.4, "mean_absolute_difference_in_changes_between_members_as_percent_of_their_mean_size": 4.0}, "rev-vdW-DF2 against r²SCAN+rVV10": {"on_each_member's_sign": {"agree": 2, "disagree": 0}, "on_each_pair's_order": {"agree": 1, "disagree": 0}, "mean_difference": -0.24, "mean_absolute_difference_as_percent_of_the_mean_size": 9.4, "mean_absolute_difference_in_changes_between_members_as_percent_of_their_mean_size": 16.0}, "RPBE against r²SCAN+rVV10": {"on_each_member's_sign": {"agree": 2, "disagree": 0}, "on_each_pair's_order": {"agree": 1, "disagree": 0}, "mean_difference": -0.54, "mean_absolute_difference_as_percent_of_the_mean_size": 21.1, "mean_absolute_difference_in_changes_between_members_as_percent_of_their_mean_size": 29.3}}}, {"quantity": "the reaction energy, in eV", "methods_and_checks": ["Plane-wave PAW DFT on slabs in the DFT code, with no zero-point terms. A learned potential proposed the structures, r²SCAN+rVV10 converged them, and any other method is a single point on those. This sort of step missed our check against measurements. Against 6 measured barriers to the desorption of H₂ from Si, Ge and diamond, and of HCl and HBr from Ge, with zero-point terms added and the lowest of our mechanisms for each, r²SCAN+rVV10 was off by 0.33 eV on average (15% of their mean size), and too high in 4. On the same structures the error was 0.34 eV (15%) in HSE06-D3(BJ), 0.43 eV (19%) in rev-vdW-DF2, 0.49 eV (21%) in RPBE. Of 8 differences over 0.3 eV between those cases, r²SCAN+rVV10 had the right sign in 8, and was off by 0.63 eV (39%) on average. Most of the references rest on desorption peaks with an assumed prefactor, and are uncertain by about 15%. The largest misses, on diamond, are each for one mechanism. RPBE has no dispersion term, so can put a state that dispersion binds, as it does a large adsorbed molecule, far too high. The methods' agreement is therefore also counted without it."], "members": [{"member": "H", "note": "The program warned of one of its states in HSE06-D3(BJ).", "r²SCAN+rVV10": 2.18, "HSE06-D3(BJ)": 2.13, "rev-vdW-DF2": 2.0, "RPBE": 1.59}, {"member": "none", "note": "The program warned of one of its states in HSE06-D3(BJ).", "r²SCAN+rVV10": 2.93, "HSE06-D3(BJ)": 2.91, "rev-vdW-DF2": 2.63, "RPBE": 2.28}], "agreement": {"margin": 0.03, "all methods but RPBE": {"on_each_member's_sign": {"agree": 2, "disagree": 0}, "on_each_pair's_order": {"agree": 1, "disagree": 0}}, "all methods": {"on_each_member's_sign": {"agree": 2, "disagree": 0}, "on_each_pair's_order": {"agree": 1, "disagree": 0}}, "HSE06-D3(BJ) against r²SCAN+rVV10": {"on_each_member's_sign": {"agree": 2, "disagree": 0}, "on_each_pair's_order": {"agree": 1, "disagree": 0}, "mean_difference": -0.035, "mean_absolute_difference_as_percent_of_the_mean_size": 1.4, "mean_absolute_difference_in_changes_between_members_as_percent_of_their_mean_size": 4.0}, "rev-vdW-DF2 against r²SCAN+rVV10": {"on_each_member's_sign": {"agree": 2, "disagree": 0}, "on_each_pair's_order": {"agree": 1, "disagree": 0}, "mean_difference": -0.24, "mean_absolute_difference_as_percent_of_the_mean_size": 9.4, "mean_absolute_difference_in_changes_between_members_as_percent_of_their_mean_size": 16.0}, "RPBE against r²SCAN+rVV10": {"on_each_member's_sign": {"agree": 2, "disagree": 0}, "on_each_pair's_order": {"agree": 1, "disagree": 0}, "mean_difference": -0.62, "mean_absolute_difference_as_percent_of_the_mean_size": 24.3, "mean_absolute_difference_in_changes_between_members_as_percent_of_their_mean_size": 8.0}}}]}